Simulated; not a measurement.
{"formula": "BaMg2F6", "space_group": "P4/mmm", "property": "band gap under pressure", "method": {"name": "r²SCAN, from cells of slightly less and more volume with the shape and atoms relaxed, at 0 K", "program": "dft", "known_error": "In our tests of r²SCAN on nine mostly stiff crystals without moments, the gap's dE/d ln V was on average 1.0 eV from the measured one and its dE/dP 7 meV per GPa, though a soft crystal's error per GPa can be many times that."}, "notes": ["The remaining notes are on the crystal's structure and ground state.", "The gap of a halide in r²SCAN is typically 25 to 35% too narrow, by our tests."], "structure": {"cell": {"a": 3.951, "c": 8.314}, "sites": [["Ba", "1a", 0, 0, 0], ["Mg", "2h", 0.5, 0.5, 0.2761], ["F", "1c", 0.5, 0.5, 0], ["F", "1d", 0.5, 0.5, 0.5], ["F", "4i", 0, 0.5, 0.2277]], "relaxed_in": "r²SCAN", "starting_structure": "a calculated one, made by putting other elements into a structure from the Materials Project or the Crystallography Open Database and relaxing it with the learned potential PET-OMat"}, "values": {"gap_slope_with_pressure_meV_per_GPa": 66.5, "gap_slope_with_log_volume_eV": -5.29, "least_direct_gap_slope_with_log_volume_eV": -5.4, "hydrostatic_bulk_modulus_GPa": 79.6}, "ground_state": {"method": "r²SCAN", "program": "dft", "energy_above_hull_meV_per_atom": 44, "band_gap_eV": 8.07, "magnetic_order": "none"}, "notes_on_the_results": {"notes": ["With 2% less and more volume (steps of 0.02 in ln V), and the shape and atoms relaxed, the pressure changes by +1.66 and −1.52 GPa, which is a bulk modulus of 79.6 GPa. Each 1% of volume changes a by 0.32% and c by 0.36%.", "The r²SCAN gap changes by +105 meV when squeezed and by −106 meV when stretched, so dE/d ln V is −5.29 eV and dE/dP is 66.5 meV per GPa.", "The least direct gap changes by +108 meV when squeezed and by −108 meV when stretched, so its dE/d ln V is −5.40 eV and its dE/dP is 67.8 meV per GPa."]}, "run_times": {"this_property": ["r²SCAN relaxation in a fixed cell, 5 runs (9 atoms, 294 k-points): from 13 s (3 steps) to 18 s (4 steps) on 4 vCPUs (AMD EPYC), summing to 75 s.", "r²SCAN single point with band energies, 3 runs (9 atoms, 64 k-points): from 7 s (bands at 27 k-points) to 8 s (bands at 25 k-points) on 4 vCPUs (AMD EPYC), summing to 22 s.", "Together these used 6.5 vCPU-minutes."]}}